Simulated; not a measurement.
{"formula": "SrPdCr2O8", "space_group": "P-3", "property": "magnetic ordering temperature, exchange couplings and magnons", "method": {"name": "r²SCAN fit to collinear orders' energies, with a classical Monte Carlo", "program": "The DFT code and UppASD 6.0.2", "known_error": "On insulators in our tests, it came within a quarter of the measured ordering temperature for 8 of 17, and was mostly too high."}, "notes": ["These values belong to the calculated collinear order, which may well not be the real one, and another order would have others.", "The couplings are from the energies of collinear orders, with the relaxed crystal held. 6 runs were made, in cells of up to 24 atoms. The k-meshes have 32 to 36 points.", "They are fitted to E = −Σ J e·e over pairs of unit vectors, so a positive J favours parallel spins. There are 3 couplings, out to 8.9 Å, which take in those of longer bonds. The fit has no separate term for one bond within that reach, at 8.86 Å, so its coupling is either missing or taken in by others. They have as many terms as there are energies, so nothing tests the fit.", "The model leaves out anisotropy, which can hold a collinear order against a small gain.", "The Curie–Weiss temperature is much rougher than an ordering temperature, and can have the wrong sign where couplings compete.", "A coupling's neighbours are the number of such pairs that an atom of its first site has, on average.", "With the same couplings, quantum spins S would have mean-field and Curie–Weiss temperatures (S + 1)/S times as large as these classical ones.", "The remaining notes are on the crystal's structure and ground state.", "r²SCAN can choose the wrong magnetic order, or give one to a crystal that really has none."], "caution": "Some of these results are doubtful; see the notes after them.", "structure": {"cell": {"a": 5.335, "c": 7.07}, "sites": [["Sr", "1a", 0, 0, 0], ["Pd", "1b", 0, 0, 0.5], ["Cr", "2d", "1/3", "2/3", 0.2311], ["O", "2d", "1/3", "2/3", 1.0019], ["O", "6g", 0.0964, 0.3356, 0.3013]], "relaxed_in": "r²SCAN", "starting_structure": "a calculated one from the Alexandria database"}, "values": {"curie_temperature_K": null, "mean_field_temperature_K": null, "curie_weiss_temperature_K": 106, "model_keeps_the_order": false, "magnon_bandwidth_meV": null, "mean_spins_with_what_they_induce_μB": {"Pd": 2.0}, "chief_couplings": [{"pair": "Pd–Pd", "distance_Å": 5.34, "neighbours": 6, "J_meV": 4.61}, {"pair": "Pd–Pd", "distance_Å": 7.07, "neighbours": 2, "J_meV": -0.08}, {"pair": "Pd–Pd", "distance_Å": 8.86, "neighbours": 6, "J_meV": -0.01}]}, "ground_state": {"method": "r²SCAN", "program": "dft", "energy_above_hull_meV_per_atom": 65, "magnetic_order": "ferromagnetic", "kind_of_order_is_decided_in_this_method": false}, "notes_on_the_results": {"notes": ["All of one atom's couplings add up to: Pd +27.5 meV.", "Cooled in UppASD, the model ends in another collinear order, 0.20 meV per spin below this order. That gain is 1.4% of the cooled state's energy. In that state the Pd–Pd pairs at 7.07 Å that are parallel in this order have a mean cosine of −1.00, and the Pd–Pd pairs at 8.86 Å that are parallel in this order have a mean cosine of −1.00.", "In a classical Monte Carlo (UppASD) the cooled state orders at 59 K, against 108 K in mean field. Since that state isn't the collinear order that was calculated, neither of its temperatures is given as a value. In one direction its order has next to no stiffness, since its layers or chains are hardly coupled or since couplings cancel, and a lone layer or chain of such spins never quite orders. So the Monte Carlo's figure is only an estimate: the temperature at which the order spreads across the finite sample that was simulated, or across one of its layers. Whether and where the real crystal orders would depend on its anisotropy and on quantum fluctuations, which are left out.", "The remaining notes are on the crystal's structure and ground state.", "The magnetic order is undecided, since the lowest states are too close to rank with confidence.", "The gap depends on the order: in r²SCAN and on the same k-points, another state, with opposed spins and no net moment, has a gap that is 0.05 eV wider.", "Without a U, the gap in r²SCAN of a compound with moments on an open d shell can be several times too narrow."]}, "run_times": {"this_property": ["r²SCAN single point, 4 runs (24 atoms, spin-polarised): from 12 s to 14 s (both of those: 32 k-points) on 16 vCPUs (AMD EPYC), summing to 52 s.", "r²SCAN single point, 2 runs (24 atoms, 36 k-points, spin-polarised): 15 to 19 s each on 4 vCPUs (AMD EPYC).", "UppASD, classical Heisenberg Monte Carlo temperature scan with the model's ground state (1 spin and 7 couplings per cell, supercells of some thousands of spins): 28 s on 16 vCPUs (Intel Xeon).", "Together these used 24 vCPU-minutes."]}}